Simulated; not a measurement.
{"formula": "K4OF2", "space_group": "Pbam", "property": "Bader charges", "method": {"name": "r²SCAN, with Bader's analysis of the density", "program": "our DFT code", "known_error": "In our tests on over 100 crystals, our DFT code's and VASP's mean charges of an element differed by 0.01 e in the median, and by about 0.3 e at most, in perchlorates, where our DFT code's match a calculation with all the electrons."}, "notes": ["A Bader charge is not an oxidation state: in a salt it's usually smaller, and in an alloy it also counts how the atoms share the space.", "Our own script averages the atoms' charges, and gives any maximum of the density on a bond between two like atoms of a non-metal or metalloid to those atoms.", "The remaining notes are on the crystal's structure and ground state.", "The gap in r²SCAN is typically 20 to 30% too narrow, by our tests."], "structure": {"cell": {"a": 6.599, "b": 11.005, "c": 3.982}, "sites": [["K", "4g", 0.1516, 0.2119, 0], ["K", "4h", 0.2416, 0.9606, 0.5], ["O", "2a", 0, 0, 0], ["F", "4h", 0.0728, 0.685, 0.5]], "relaxed_in": "r²SCAN", "starting_structure": "a calculated one from the Alexandria database"}, "values": {"mean_charges_e": {"K": 0.82, "O": -1.5, "F": -0.88}, "mean_basin_volumes_Å3": {"K": 20.5, "O": 21.4, "F": 18.9}}, "ground_state": {"method": "r²SCAN", "program": "our DFT code", "energy_above_hull_meV_per_atom": 32, "magnetic_order": "none"}, "notes_on_the_results": {"notes": ["The basins leave out 2% of the cell, where the density is under 0.001 electrons per bohr³."]}, "run_times": {"this_property": ["Our DFT code, r²SCAN single point with Bader charges (14 atoms, 144 k-points): 23 s on 4 vCPUs (Intel Xeon)."]}}